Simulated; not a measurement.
{"formula": "HfTi4Mn", "space_group": "C2/m", "property": "Bader charges", "method": {"name": "r²SCAN, with Bader's analysis of the density", "program": "our DFT code", "known_error": "In our tests on over 100 crystals, our DFT code's and VASP's mean charges of an element differed by 0.01 e in the median, and by about 0.3 e at most, in perchlorates, where our DFT code's match a calculation with all the electrons."}, "notes": ["Sites are numbered by element in the order of the structure's list, and are given only where an element's atoms differ by 0.05 e or more.", "A Bader charge is not an oxidation state: in a salt it's usually smaller, and in an alloy it also counts how the atoms share the space.", "Our own script averages the atoms' charges, and gives any maximum of the density on a bond between two like atoms of a non-metal or metalloid to those atoms.", "Electrons between the atoms, as in an electride, count as an atom's unless the density has a maximum there.", "The values leave out spin–orbit coupling."], "values": {"mean_charges_e": {"Hf": 0.44, "Ti": 0.46, "Mn": -2.27}, "charges_of_unlike_sites_e": {"Ti1": 0.14, "Ti2": 0.78}, "mean_basin_volumes_Å3": {"Hf": 19.1, "Ti": 14.4, "Mn": 23.0}}, "structure": {"cell": {"a": 9.591, "b": 4.476, "c": 5.515, "beta": 122.62}, "sites": [["Hf", "2a", 0, 0, 0], ["Ti", "4i", 0.2843, 0, 0.6385], ["Ti", "4i", 0.3579, 0, 0.2037], ["Mn", "2c", 0, 0, 0.5]], "relaxed_in": "r²SCAN", "starting_structure": "a calculated one from the Alexandria database"}, "ground_state": {"method": "r²SCAN", "program": "our DFT code", "energy_above_hull_meV_per_atom": 40, "magnetic_order": "none"}, "run_times": {"this_property": ["Our DFT code, r²SCAN single point with Bader charges (6 atoms, 864 k-points): 54 s on 4 vCPUs (AMD EPYC)."]}}